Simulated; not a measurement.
{"formula": "Mn3NiAl4", "space_group": "Pmmm", "property": "altermagnetism and spin splitting", "method": {"name": "r²SCAN", "program": "dft", "known_error": "Its classing of a given order agreed with a second analysis for all 137 antiferromagnets in our tests, so it is as sure as the calculated order and structure."}, "notes": ["The remaining notes are on the crystal's structure and ground state.", "r²SCAN can give a metal moments that are too large, or that the real one lacks, and can choose the wrong order.", "r²SCAN's large moments on Mn made several metals' volumes over 5% too large in our tests."], "values": {"is_altermagnet": false, "largest_spin_moment_within_a_sphere_μB": 3.04}, "structure": {"cell": {"a": 3.333, "b": 3.968, "c": 7.968}, "sites": [["Mn", "1a", 0, 0, 0], ["Mn", "2r", 0, 0.5, 0.2504], ["Ni", "1c", 0, 0, 0.5], ["Al", "1f", 0.5, 0.5, 0], ["Al", "1h", 0.5, 0.5, 0.5], ["Al", "2s", 0.5, 0, 0.2572]], "relaxed_in": "r²SCAN", "starting_structure": "a calculated one from the Alexandria database"}, "ground_state": {"method": "r²SCAN", "program": "dft", "energy_above_hull_meV_per_atom": 43, "magnetic_order": "antiferromagnetic"}, "notes_on_the_results": {"notes": ["In the calculated order, spins are parallel out to 2.81 Å, and opposed in all of the Mn1–Mn1 pairs at 3.33 Å and in all of the Mn2–Mn2 pairs at 3.33 Å. An element's sites are numbered as they come in the structure. The real crystal's pattern can be another.", "It isn't an altermagnet, since a translation takes one spin's atoms to the other's, which makes the two spins' bands the same at every k-point. None of the orders that were searched is one.", "The remaining notes are on the crystal's structure and ground state.", "Another structure of this formula, one built by analogy with a form of Fe₃NiAl₄, in space group P4/mmm, lies 38 meV per atom below the crystal."]}}